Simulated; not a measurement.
{"formula": "LiAlB14", "space_group": "Imma", "property": "electric field gradients and quadrupole couplings", "method": {"name": "r²SCAN", "program": "dft", "known_error": "In our tests on 74 crystals, 83 quadrupole couplings of various elements lay typically 10% from the measured ones, and within 25% four times in five, though small ones can be far off."}, "notes": ["The gradients are for atoms at rest. Vzz is the tensor's principal value of largest size. A coupling is the size of eQVzz/h, for the isotope's tabulated quadrupole moment Q (Stone, IAEA, INDC(NDS)-0833, 2021). A site's number counts its element's sites in the structure's order.", "The remaining notes are on the crystal's structure and ground state.", "The gap in r²SCAN is typically 20 to 30% too narrow, by our tests."], "caution": "Some of these results are doubtful; see the notes after them.", "values": {"sites": {"Li": {"Vzz_1e21_V_per_m2": 0.088, "asymmetry": 0.25, "isotope": "7Li", "quadrupole_coupling_size_MHz": 0.085, "highest_NQR_line_MHz": 0.043}, "Al": {"Vzz_1e21_V_per_m2": 4.83, "asymmetry": 0.87, "Vzz_axis": "at 88° to its shortest bond (to B)", "isotope": "27Al", "quadrupole_coupling_size_MHz": 17.1, "highest_NQR_line_MHz": 4.62}, "B1": {"Vzz_1e21_V_per_m2": -0.42, "asymmetry": 1.0, "isotope": "11B", "quadrupole_coupling_size_MHz": 0.409, "highest_NQR_line_MHz": 0.236}, "B2": {"Vzz_1e21_V_per_m2": 0.87, "asymmetry": 0.98, "isotope": "11B", "quadrupole_coupling_size_MHz": 0.851, "highest_NQR_line_MHz": 0.489}, "B3": {"Vzz_1e21_V_per_m2": -1.31, "asymmetry": 0.13, "isotope": "11B", "quadrupole_coupling_size_MHz": 1.28, "highest_NQR_line_MHz": 0.644}, "B4": {"Vzz_1e21_V_per_m2": -1.09, "asymmetry": 0.29, "isotope": "11B", "quadrupole_coupling_size_MHz": 1.07, "highest_NQR_line_MHz": 0.542}, "B5": {"Vzz_1e21_V_per_m2": -0.8, "asymmetry": 0.53, "isotope": "11B", "quadrupole_coupling_size_MHz": 0.789, "highest_NQR_line_MHz": 0.413}}}, "structure": {"cell": {"a": 5.84, "b": 10.319, "c": 8.12}, "sites": [["Li", "4e", 0, 0.25, 0.6493], ["Al", "4c", 0.25, 0.25, 0.25], ["B", "8h", 0, 0.0856, 0.1696], ["B", "8h", 0, 0.1498, 0.3802], ["B", "8h", 0, 0.1665, 0.9678], ["B", "16j", 0.1589, 0.0622, 0.8357], ["B", "16j", 0.2489, 0.0799, 0.0435]], "relaxed_in": "r²SCAN", "starting_structure": "a calculated one from the Materials Project"}, "ground_state": {"method": "r²SCAN", "program": "dft", "energy_above_hull_meV_per_atom": 0, "magnetic_order": "none"}, "notes_on_the_results": {"notes": ["By Löwdin's projections, Al's p orbital along the axis of Vzz holds 0.36 electrons, and the two across it 0.49 each on average. These counts move charge from anions to cations, so they compare only between sites with like neighbours, and to about 0.03 electron. In our tests an imbalance of under 0.2 electron followed the gradient poorly.", "Where the asymmetry is near 1, Vzz's sign and axis say little."]}, "run_times": {"this_property": ["r²SCAN single point with electric field gradients (32 atoms, 192 k-points): 4 s on 16 vCPUs (AMD EPYC).", "r²SCAN single point (32 atoms, 192 k-points): 7 s on 16 vCPUs (AMD EPYC).", "Together these used 2.9 vCPU-minutes."]}}